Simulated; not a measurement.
{"formula": "CdC2O4·3H2O", "space_group": "P-1", "property": "Pockels effect", "method": {"name": "the symmetry of the structure as r²SCAN+rVV10 relaxed it, within 0.03 Å", "program": "dft", "known_error": "It is exact for that structure, but the relaxation can lose a weak distortion, and can't find one that the starting structure's symmetry forbids."}, "notes": ["The remaining notes are on the crystal's structure and ground state.", "The gap in r²SCAN+rVV10 is typically 20 to 30% too narrow, by our tests."], "structure": {"cell": {"a": 5.98, "b": 6.501, "c": 8.352, "alpha": 74.54, "beta": 73.57, "gamma": 80.73}, "sites": [["Cd", "2i", 0.0497, 0.2978, 0.2049], ["H", "2i", 0.0379, 0.8887, 0.1444], ["H", "2i", 0.2404, 0.0094, 0.5678], ["H", "2i", 0.2815, 0.9023, 0.1683], ["H", "2i", 0.388, 0.7619, 0.4148], ["H", "2i", 0.3968, 0.8386, 0.6808], ["H", "2i", 0.3986, 0.3041, 0.7219], ["C", "2i", 0.0593, 0.3961, 0.5486], ["C", "2i", 0.4325, 0.584, 0.9414], ["O", "2i", 0.0875, 0.3937, 0.6928], ["O", "2i", 0.1183, 0.2424, 0.4771], ["O", "2i", 0.1581, 0.9867, 0.1135], ["O", "2i", 0.2214, 0.5566, 0.9622], ["O", "2i", 0.2867, 0.8552, 0.6087], ["O", "2i", 0.4318, 0.7231, 0.3035], ["O", "2i", 0.459, 0.2673, 0.164]], "relaxed_in": "r²SCAN+rVV10", "starting_structure": "a measured one from the Crystallography Open Database"}, "values": {"largest_r_pm_per_V": 0.0, "largest_n3r_pm_per_V": 0.0, "largest_n3r_over_the_permittivity_along_the_field_pm_per_V": 0.0}, "ground_state": {"method": "r²SCAN+rVV10", "program": "dft", "energy_above_hull_meV_per_atom": 37, "magnetic_order": "none"}, "notes_on_the_results": {"notes": ["It is zero, since the crystal has an inversion centre.", "The remaining notes are on the crystal's structure and ground state.", "Its volume ends 5% smaller than in the measured structure from which it began. The calculation leaves out thermal and zero-point expansion.", "The crystal's relaxation began in space group P1 with 32 atoms in the primitive cell, and ended within 0.03 Å of the higher symmetry of space group P-1."]}}